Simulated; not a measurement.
{"formula": "CuMoO4", "space_group": "Cmcm", "property": "infrared spectrum", "method": {"name": "r²SCAN, from the harmonic vibrations at Γ and the Born charges, with those charges from Berry phases, and with the electronic permittivity in HSE06", "program": "dft", "known_error": "In our tests of r²SCAN on 200 measured infrared and Raman lines of 41 crystals, half of the frequencies were within 1.6% and nine in ten within 7%, soft ones worst, but no intensity was compared with a measurement; none of those tests was on a magnet."}, "notes": ["In our tests HSE06's electronic permittivity was 5% below the measured one in MnO, and 7 to 25% below PBEsol+U's in four oxides.", "By symmetry, the optical modes are 5Ag + 4B1g + 2B2g + 4B3g, seen in Raman spectra alone; 5B1u + 6B2u + 4B3u, seen in infrared spectra alone; and 3Au, seen in neither.", "Only a few kinds of bond are examined in naming a mode's motion, so it may also stretch others.", "The magnetic order has less symmetry than the atoms, and the modes are averaged over its domains, so any splitting that it causes is left out.", "The lines are at their harmonic, transverse frequencies. Stability away from Γ wasn't calculated. Intensities are areas, averaged over directions and for a mole of the formula as it's written. A relative one has the largest as 100, and is null where symmetry forbids the line. Brackets give the direction of the field that is absorbed. Only the main shares of the kinetic energy are given.", "The remaining notes are on the crystal's structure and ground state.", "r²SCAN can choose the wrong magnetic order, or give one to a crystal that really has none."], "caution": "The crystal's structure or ground state is in some doubt; see the notes after the results.", "structure": {"cell": {"a": 5.631, "b": 9.238, "c": 5.889}, "sites": [["Cu", "4a", 0, 0, 0], ["Mo", "4c", 0, 0.3624, 0.25], ["O", "8f", 0, 0.2532, 0.0155], ["O", "8g", 0.2323, 0.9792, 0.25]], "relaxed_in": "r²SCAN", "starting_structure": "a calculated one from the Open Quantum Materials Database"}, "values": {"infrared_active_lines": 15, "strongest_line_cm-1": 671, "its_intensity_km_per_mol": 1762, "total_intensity_km_per_mol": 3862, "highest_polar_longitudinal_frequency_cm-1": 999, "lines": [{"frequency_cm-1": 69, "symmetry": "B3g", "relative_intensity": null, "raman_active": true, "kinetic_energy": "O 58%, Mo 42%", "motion": "shifts MoO₄ groups"}, {"frequency_cm-1": 102, "symmetry": "B1u (∥ c)", "relative_intensity": 0, "raman_active": false, "kinetic_energy": "Cu 94%"}, {"frequency_cm-1": 118, "symmetry": "B1u (∥ c)", "relative_intensity": 0, "raman_active": false, "kinetic_energy": "O 60%, Cu 33%", "motion": "turns MoO₄ groups"}, {"frequency_cm-1": 121, "symmetry": "Ag", "relative_intensity": null, "raman_active": true, "kinetic_energy": "Mo 64%, O 36%", "motion": "shifts MoO₄ groups"}, {"frequency_cm-1": 133, "symmetry": "B1g", "relative_intensity": null, "raman_active": true, "kinetic_energy": "Mo 71%, O 29%", "motion": "shifts MoO₄ groups"}, {"frequency_cm-1": 152, "symmetry": "B2u (∥ b)", "relative_intensity": 5, "raman_active": false, "kinetic_energy": "Cu 71%, Mo 17%", "motion": "stretches Cu–O"}, {"frequency_cm-1": 165, "symmetry": "Au", "relative_intensity": null, "raman_active": false, "kinetic_energy": "O 75%, Cu 25%", "motion": "turns MoO₄ groups"}, {"frequency_cm-1": 181, "symmetry": "B3u (∥ a)", "relative_intensity": 2, "raman_active": false, "kinetic_energy": "O 78%, Cu 20%", "motion": "turns MoO₄ groups"}, {"frequency_cm-1": 188, "symmetry": "B1g", "relative_intensity": null, "raman_active": true, "kinetic_energy": "O 100%", "motion": "turns MoO₄ groups"}, {"frequency_cm-1": 195, "symmetry": "B1u (∥ c)", "relative_intensity": 0, "raman_active": false, "kinetic_energy": "O 51%, Mo 25%, Cu 24%"}, {"frequency_cm-1": 201, "symmetry": "Au", "relative_intensity": null, "raman_active": false, "kinetic_energy": "Cu 69%, O 31%"}, {"frequency_cm-1": 204, "symmetry": "B3g", "relative_intensity": null, "raman_active": true, "kinetic_energy": "O 63%, Mo 37%"}, {"frequency_cm-1": 232, "symmetry": "B2g", "relative_intensity": null, "raman_active": true, "kinetic_energy": "O 100%", "motion": "turns MoO₄ groups"}, {"frequency_cm-1": 269, "symmetry": "B3u (∥ a)", "relative_intensity": 0, "raman_active": false, "kinetic_energy": "O 73%, Mo 25%", "motion": "bends MoO₄ groups"}, {"frequency_cm-1": 278, "symmetry": "B2u (∥ b)", "relative_intensity": 2, "raman_active": false, "kinetic_energy": "Cu 86%"}, {"frequency_cm-1": 323, "symmetry": "Ag", "relative_intensity": null, "raman_active": true, "kinetic_energy": "O 99%", "motion": "bends MoO₄ groups"}, {"frequency_cm-1": 326, "symmetry": "B3u (∥ a)", "relative_intensity": 5, "raman_active": false, "kinetic_energy": "Cu 49%, O 40%", "motion": "stretches Cu–O"}, {"frequency_cm-1": 347, "symmetry": "B2g", "relative_intensity": null, "raman_active": true, "kinetic_energy": "O 100%", "motion": "bends MoO₄ groups"}, {"frequency_cm-1": 352, "symmetry": "B1g", "relative_intensity": null, "raman_active": true, "kinetic_energy": "O 96%", "motion": "bends MoO₄ groups"}, {"frequency_cm-1": 353, "symmetry": "B2u (∥ b)", "relative_intensity": 3, "raman_active": false, "kinetic_energy": "O 82%, Mo 18%", "motion": "bends MoO₄ groups"}, {"frequency_cm-1": 372, "symmetry": "Ag", "relative_intensity": null, "raman_active": true, "kinetic_energy": "O 83%, Mo 17%", "motion": "bends MoO₄ groups"}, {"frequency_cm-1": 379, "symmetry": "B2u (∥ b)", "relative_intensity": 1, "raman_active": false, "kinetic_energy": "O 83%", "motion": "bends MoO₄ groups"}, {"frequency_cm-1": 433, "symmetry": "B1u (∥ c)", "relative_intensity": 15, "raman_active": false, "kinetic_energy": "O 78%, Cu 21%", "motion": "bends MoO₄ groups"}, {"frequency_cm-1": 446, "symmetry": "Au", "relative_intensity": null, "raman_active": false, "kinetic_energy": "O 94%", "motion": "bends MoO₄ groups"}, {"frequency_cm-1": 454, "symmetry": "B3g", "relative_intensity": null, "raman_active": true, "kinetic_energy": "O 100%", "motion": "bends MoO₄ groups"}, {"frequency_cm-1": 616, "symmetry": "B1g", "relative_intensity": null, "raman_active": true, "kinetic_energy": "O 75%, Mo 25%", "motion": "stretches Mo–O antisymmetrically"}, {"frequency_cm-1": 671, "symmetry": "B3u (∥ a)", "relative_intensity": 100, "raman_active": false, "kinetic_energy": "O 80%, Mo 20%", "motion": "stretches Mo–O antisymmetrically"}, {"frequency_cm-1": 756, "symmetry": "B2u (∥ b)", "relative_intensity": 34, "raman_active": false, "kinetic_energy": "O 89%", "motion": "stretches Mo–O"}, {"frequency_cm-1": 780, "symmetry": "Ag", "relative_intensity": null, "raman_active": true, "kinetic_energy": "O 89%", "motion": "stretches Mo–O"}, {"frequency_cm-1": 908, "symmetry": "B1u (∥ c)", "relative_intensity": 38, "raman_active": false, "kinetic_energy": "O 81%, Mo 19%", "motion": "stretches Mo–O antisymmetrically"}, {"frequency_cm-1": 939, "symmetry": "B3g", "relative_intensity": null, "raman_active": true, "kinetic_energy": "O 80%, Mo 20%", "motion": "stretches Mo–O antisymmetrically"}, {"frequency_cm-1": 966, "symmetry": "Ag", "relative_intensity": null, "raman_active": true, "kinetic_energy": "O 92%", "motion": "stretches Mo–O"}, {"frequency_cm-1": 970, "symmetry": "B2u (∥ b)", "relative_intensity": 13, "raman_active": false, "kinetic_energy": "O 93%", "motion": "stretches Mo–O"}]}, "ground_state": {"method": "r²SCAN", "program": "dft", "energy_above_hull_meV_per_atom": 44, "magnetic_order": "antiferromagnetic"}, "notes_on_the_results": {"notes": ["The Born charges, as means over directions and each element's atoms, are 2.28 for Cu, 4.24 for Mo and −1.63 for O. A line's dipole needn't follow from the mean Born charges, since their principal values run from −3.89 to −0.61 for O.", "The remaining notes are on the crystal's structure and ground state.", "Started from a learned potential's guess instead, DFT relaxes the crystal into another form, with space group Cmcm and 13.01 Å³ per atom, which is 9 meV per atom lower.", "The crystal lies 44 meV per atom above another structure of this formula, a measured one (COD 1535336) in space group P-1.", "Without a U, the gap in r²SCAN of a compound with moments on an open d shell can be several times too narrow."]}, "run_times": {"this_property": ["r²SCAN finite-difference Γ-point phonons with their ground state (24 atoms, 80 k-points, spin-polarised): 36 min on 16 vCPUs (Intel Xeon).", "r²SCAN single point with Berry-phase polarisation, 43 runs (24 atoms, 175 k-points, spin-polarised): 62 s to 3.7 min each on 16 vCPUs (Intel Xeon), summing to 73 min.", "HSE06 single point (24 atoms, 32 k-points, spin-polarised): 1.7 min on 16 vCPUs (Intel Xeon).", "HSE06 DFPT permittivity and Born charges with their ground state (24 atoms, 32 k-points, further k-points of its own for the field's response, spin-polarised): 25 min on 32 vCPUs (Intel Xeon).", "Together these used 43 vCPU-hours."]}}